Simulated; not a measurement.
{"formula": "Ag5SbS4", "space_group": "Cmc2_1", "property": "point defect", "of": {"defect": "F on S's site", "site": ["S", "8b", 0.2318, 0.2659, 0.3974]}, "method": {"name": "r²SCAN supercell at one k-point, searched from several starting structures in PBEsol, corrected for its size, and set against HSE06's band edges", "program": "VASP 6.6.1, with our DFT code for the band edges and the permittivity, and pydefect 0.10.1 for the correction"}, "notes": ["The band edges are HSE06's, by our DFT code, 1.6 eV apart. Aligned by the mean electrostatic potential, HSE06's valence-band top lies 0.45 eV below r²SCAN's, and its conduction-band bottom 0.11 eV above r²SCAN's, whose gap is 1.00 eV with the supercell's settings. These values leave out spin–orbit coupling, which narrows the ground state's gap by 0.03 eV. Unless it is said below, a deep level stays put while those edges move, so its depth changes by that edge's shift.", "Only the nearest neighbours are listed, so longer bonds may be left out.", "The remaining notes are on the crystal's structure and ground state.", "r²SCAN puts Cu's and Ag's filled d levels too high, so such a compound's gap is typically 0.6 to 1.1 eV too narrow, and can close."], "caution": "Some of these results are doubtful; see the notes after them.", "values": {"stable_charges": null, "transition_levels": null, "formation_energy_with_fermi_level_at_valence_band_top_eV": null, "formation_energy_with_fermi_level_in_mid_gap_eV": null}, "structure": {"cell": {"a": 7.79, "b": 12.387, "c": 8.811}, "sites": [["Ag", "4a", 0, 0.1426, 0], ["Ag", "8b", 0.1927, 0.0592, 0.3485], ["Ag", "8b", 0.1845, 0.3776, 0.161], ["Sb", "4a", 0, 0.3267, 0.5645], ["S", "4a", 0, 0.0254, 0.6522], ["S", "4a", 0, 0.4843, 0.9713], ["S", "8b", 0.2318, 0.2659, 0.3974]], "relaxed_in": "r²SCAN", "starting_structure": "a measured one from the Crystallography Open Database"}, "ground_state": {"method": "r²SCAN", "program": "our DFT code", "energy_above_hull_meV_per_atom": 8, "magnetic_order": "none"}, "notes_on_the_results": {"notes": ["Charges from +1 to −1 were calculated, in a supercell of 60 atoms whose images lie 11.5 Å apart. There, at one mean-value k-point, away from Γ, VASP relaxed twelve defect structures with PBEsol, and then, with r²SCAN, the best at each charge that the defect held. A relaxation stops, often at its first step in the second functional, once it is predicted to gain under 4 meV more in the first or 8 meV in the second, and that gain is counted. One that runs out of steps may have up to 50 meV left. The size correction (after Kumagai and Oba) uses a static permittivity taken as 15.2 to 19.0 by axis. In our DFT code's perturbation theory with r²SCAN a polar vibration is too near zero in frequency to fix the permittivity, and that vibration is taken as real and very soft. Of two sites it is on the one that is lowest at a charge of +1, by 0.16 eV in PBEsol. Its other charges were started only there, and on another site its levels may differ.", "The defect's levels aren't settled, since at a charge of −1 the whole cell rearranged. Started from the same rearrangement, the perfect supercell gains nothing that matters in PBEsol, so the rearrangement is the defect's own, and reaches too far for this cell.", "The study goes on without counting those runs of the defect, so none of the numbers below is settled. That leaves no calculated state at a charge of −1, though one there may be stable. It may lie far lower, so any formation energy below may be far too high, and any charge beyond those that were calculated is a guess. As the Fermi level rises through the gap, the defect's charge goes from +1 to 0. (+1/0) is shallow: no deeper state of its electron was found, and a hydrogen-like model with a calculated band mass of 0.27 free-electron masses binds it by roughly 0.013 eV.", "At a charge of +1, it has 1 Sb at 1.98 Å, where S had 1 Sb at 2.45 Å and 4 Ag at 2.53 to 3.00 Å (of which 4 Ag are now 2.94 to 3.36 Å away), and lies 0.5 Å off the site, and 3 Ag atoms have moved 0.7 Å off their sites.", "Formation energy, not settled: 0.98 eV with the Fermi level in mid-gap (0.20 eV at the valence-band top and 1.74 eV at the conduction-band bottom), under the conditions of growth that favour the defect most, with chemical potentials, counted from the elements at 0 K, of −3.17 eV for F and −0.37 eV for S, in equilibrium with elemental Ag, solid Ag₃SbS₃ from the Materials Project and solid SbF₃ from the Materials Project. These energies put the crystal 8 meV per atom above its competing phases of other formulas, which is within the functional's error, so it is taken as level with them, which narrows the chemical potentials' range or fixes them.", "At a charge of +1 and −1 at least one starting structure didn't settle, or rearranged the whole cell, and is left out. It didn't settle on every site, so a lower one may have been missed.", "These further numbers aren't settled. A state at a charge of −1 isn't counted, since the whole cell rearranged. If it is counted, then by r²SCAN's own states, at +1, 0 and −1, (+1/−1) lies 0.37 eV below the conduction-band bottom."], "on_the_method": {"known_error": "Twenty donors' levels were 0.15 eV from measured ones on average, but the seven deeper than 0.1 eV were 0.4 off and the worst 1.4; formation energies were 0.5 eV off for Schottky and Frenkel pairs, nearly all in halides, and a like calculation of neutral oxygen vacancies was 0.8 eV off."}}, "run_times": {"this_property": ["Our DFT code, r²SCAN single point (20 atoms, 36 k-points): 21 s on 4 vCPUs (AMD EPYC).", "Our DFT code, HSE06 single point with band energies (20 atoms, 45 k-points, bands at 1 k-point): 5.5 min on 16 vCPUs (AMD EPYC).", "Our DFT code, r²SCAN single point with band energies (20 atoms, 48 k-points, bands at 4 k-points): 32 s on 4 vCPUs (AMD EPYC).", "Our DFT code, r²SCAN DFPT Γ-point phonons, permittivity and Born charges with their ground state (20 atoms, 60 k-points, further k-points of its own for the field's response): 5.0 min on 16 vCPUs (AMD EPYC).", "Our DFT code, r²SCAN DFPT Γ-point phonons with their ground state (20 atoms, 240 k-points): 7.7 min on 16 vCPUs (AMD EPYC).", "pydefect, finite-size charge corrections, 15 runs: 2 to 3 s each on 4 vCPUs, summing to 32 s.", "Its runs, timed or not, include those on the perfect crystal, and any on an element, but not those behind its hull of competing phases."]}}